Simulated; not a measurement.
{"formula": "ScTiAs2", "space_group": "R-3m", "property": "relaxed structure and formation energy", "method": {"name": "r²SCAN", "program": "dft", "known_error": "On compounds other than oxides and halides in our tests, it missed measured formation enthalpies by 0.06 eV per atom and volumes by 1.6% on average. Its competing phases and elements may have used any of our builds. Put on one zero, their energies agreed within 0.13 meV per atom in nine of ten, but about one magnetic run in fifty ended in another state."}, "notes": ["A learned potential took the relaxation's first steps, and DFT finished it. No distortion of lower symmetry was looked for, except any that an order of spins or orbitals brings, so the crystal may be unstable against one.", "The hull is built from a list of measured and predicted phases of these elements, in the same method. Most of those were relaxed by a learned potential and then loosely by DFT, which in a few left the potential's cell as it was.", "In our tests the cohesive energies of 22 transition metals missed by 0.4 eV per atom on average, and a compound carries its elements' errors in proportion.", "The states at the Fermi level are averaged over about 0.1 eV.", "The formation energy is relative to hcp Sc (ferromagnetic in r²SCAN, unlike the real metal; the moments lower that metal by about 40 meV per Sc atom), ω-Ti (lower in r²SCAN than its usual form) and black As (not its usual form).", "Our list of phases has no other structure of this formula, so none was compared."], "caution": "Some of these results are doubtful; see the notes after them.", "structure": {"cell": {"a": 3.748, "c": 18.531}, "sites": [["Sc", "3a", 0, 0, 0], ["Ti", "3b", 0, 0, 0.5], ["As", "6c", 0, 0, 0.2458]], "relaxed_in": "r²SCAN", "before_relaxation": {"source": "a calculated one from the Alexandria database", "space_group": "R-3m", "cell": {"a": 3.752, "c": 18.597}, "sites": [["Sc", "3a", 0, 0, 0], ["Ti", "3b", 0, 0, 0.5], ["As", "6c", 0, 0, 0.2457]]}}, "values": {"formation_energy_eV_per_atom": -1.275, "energy_above_hull_meV_per_atom": 51, "cohesive_energy_eV_per_atom": 4.89, "band_gap_eV": 0.0, "states_at_fermi_level_per_eV_per_atom": 0.48, "unenhanced_sommerfeld_coefficient_mJ_per_K2_per_mol_of_atoms": 1.12, "density_g_per_cm3": 5.36, "volume_Å3_per_atom": 18.78, "magnetic_order": "ferromagnetic", "kind_of_order_is_decided_in_this_method": false, "net_moment_μB_per_formula_unit": 0.42, "dimensions_of_bonding": 3, "is_polar": false, "nearest_neighbours_Å": {"Ti–As": 2.61, "Sc–As": 2.7}, "neighbours": {"Sc": "6 As at 2.70 Å [ScAs₆ octahedron]", "Ti": "6 As at 2.61 Å [TiAs₆ octahedron]", "As": "3 Ti at 2.61 Å and 3 Sc at 2.70 Å"}, "shortest_distances_of_other_pairs_Å": {"Sc–Sc": 3.75, "Ti–Ti": 3.75, "Sc–Ti": 3.77}, "lowest_mixture_of_other_formulas": [{"formula": "ScAs", "space_group": "Fm-3m", "share_of_atoms": 0.5, "formation_energy_eV_per_atom": -1.593, "structure_is_from": "the Materials Project"}, {"formula": "TiAs", "space_group": "P6_3/mmc", "share_of_atoms": 0.5, "formation_energy_eV_per_atom": -1.06, "structure_is_from": "the Materials Project"}], "energy_above_that_mixture_meV_per_atom": 51}, "notes_on_the_results": {"notes": ["Another state ties with parallel spins, which are shown by convention.", "Through its 6 As, Sc shares edges with 6 Sc and 6 Ti, and corners with 6 Ti. Through its 6 As, Ti shares edges with 6 Sc and 6 Ti, and corners with 6 Sc.", "The magnetic order is undecided, since the lowest states are too close to rank with confidence. DFT often gives a metal weak moments that the real one lacks, so this one's may not be real."]}, "run_times": {"relaxation_and_ground_state": ["The learned potential PET-MAD, first guess at the structure, which DFT may not use (4 atoms): 13 s on 4 vCPUs (AMD EPYC).", "r²SCAN single point, 4 runs: from 6 s (4 atoms, 108 k-points, spin-polarised) to 21 s (8 atoms, 392 k-points, spin-polarised, light settings) on 4 vCPUs (AMD EPYC), summing to 45 s.", "r²SCAN single point (8 atoms, 1,568 k-points, spin-polarised): 26 s on 16 vCPUs (AMD EPYC).", "r²SCAN relaxation (4 atoms, 500 k-points, spin-polarised, 4 steps): 11 s on 4 vCPUs (AMD EPYC).", "r²SCAN relaxation, 2 runs (4 atoms, spin-polarised, 4 steps): 17 s (3,136 k-points) and 19 s (2,916 k-points) on 16 vCPUs (AMD EPYC).", "r²SCAN single point, 2 runs (8 atoms, 392 k-points, spin-polarised, light settings): 47 to 63 s each on 16 vCPUs (AMD EPYC).", "r²SCAN single point with band energies (4 atoms, 3,136 k-points, bands at 300 k-points, spin-polarised): 16 s on 16 vCPUs (AMD EPYC).", "Together these used 55 vCPU-minutes."]}}